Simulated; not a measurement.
{"formula": "Sr2Pt5Ag5", "space_group": "Pmmm", "property": "plasma frequency and Fermi velocity", "method": {"name": "r²SCAN", "program": "The DFT code and BoltzTraP2 26.3.1", "known_error": "In our tests on 28 metals, its plasma frequencies missed the measured ones by 13% in the median and were mostly too high, most of all in the magnets Fe and FeSn, at 1.7 and 2.6 times the measured."}, "notes": ["BoltzTraP2 interpolated the bands from 1034 irreducible k-points. The sums over the Fermi surface are at 300 K, without spin–orbit coupling. The plasma frequency is Drude's, unscreened. All electrons are taken to have one mean free path λ, which isn't calculated. Correlations that make electrons heavier are left out."], "structure": {"cell": {"a": 4.513, "b": 5.514, "c": 9.555}, "sites": [["Sr", "1a", 0, 0, 0], ["Sr", "1g", 0, 0.5, 0.5], ["Pt", "1d", 0.5, 0, 0.5], ["Pt", "4v", 0.5, 0.2523, 0.2556], ["Ag", "1f", 0.5, 0.5, 0], ["Ag", "2q", 0, 0, 0.3326], ["Ag", "2r", 0, 0.5, 0.1716]], "relaxed_in": "r²SCAN", "starting_structure": "a calculated one from the Alexandria database"}, "values": {"plasma_frequency_eV": 4.15, "rms_fermi_velocity_1e5_m_per_s": 6.4, "resistivity_times_mean_free_path_1e-16_ohm_m2": 19.1, "lowest_plasma_frequency_eV": 3.87, "highest_plasma_frequency_eV": 4.3, "resistivity_times_mean_free_path_along_best_axis_1e-16_ohm_m2": 18.0, "resistivity_times_mean_free_path_along_worst_axis_1e-16_ohm_m2": 20.1}, "ground_state": {"method": "r²SCAN", "program": "dft", "energy_above_hull_meV_per_atom": 75, "magnetic_order": "none"}, "notes_on_the_results": {"notes": ["The plasma frequency is 4.30 eV along a, 4.27 along b and 3.87 along c, with a root mean square of 4.15. On their own k-mesh, these sums have 0.32 states per eV and atom at the Fermi level.", "The resistivity times λ is 18.0 × 10⁻¹⁶ Ω m² along b, 19.3 along a and 20.1 along c, with a harmonic mean of 19.1."]}, "run_times": {"this_property": ["r²SCAN single point with band energies, 8 runs (12 atoms, 180 k-points): from 17 s (bands at 69 k-points) to 40 s (bands at 320 k-points) on 16 vCPUs (Intel Xeon), summing to 4.4 min.", "BoltzTraP2, band interpolation and Boltzmann transport, 4 runs (12 atoms, 8 bands): from 6 s (69 irreducible k-points) to 10 s (384 irreducible k-points) on 4 vCPUs (AMD EPYC), summing to 31 s.", "Together these used 73 vCPU-minutes."]}}